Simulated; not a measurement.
{"formula": "KV2IO8", "space_group": "C2/m", "property": "effective masses", "method": {"name": "r²SCAN without spin–orbit coupling or phonons, as the bare bands' conductivity masses, averaged over each edge's carriers at 300 K", "program": "The DFT code and BoltzTraP2 26.3.1", "known_error": "In our tests against HSE06 with spin–orbit coupling, r²SCAN's mean masses were 8% off for the electrons of 12 semiconductors and 13% off for the holes of nine, which were mostly too light."}, "notes": ["A carrier's mass is the harmonic mean over directions.", "The distance to the next band is the least at one k-point, among the states within 0.1 eV of the edge.", "Spin–orbit coupling on its heavy atoms can change the masses markedly.", "Coordinates of k are in the reciprocal axes of the conventional cell.", "The remaining notes are on the crystal's structure and ground state.", "The gap in r²SCAN is typically 20 to 30% too narrow, by our tests."], "structure": {"cell": {"a": 8.817, "b": 5.753, "c": 7.861, "beta": 93.41}, "sites": [["K", "2a", 0, 0, 0], ["V", "4i", 0.3732, 0, 0.7087], ["I", "2c", 0, 0, 0.5], ["O", "4i", 0.2319, 0, 0.545], ["O", "4i", 0.3039, 0, 0.8934], ["O", "8j", 0.0161, 0.2459, 0.3101]], "relaxed_in": "r²SCAN", "starting_structure": "a calculated one from the Alexandria database"}, "values": {"electron_mass_mₑ": 1.1, "electron_masses_by_direction_mₑ": {"along b": 0.63, "along a": 0.98, "normal to the ab plane": 18}, "electron_density_of_states_mass_mₑ": 1.7, "effective_density_of_conduction_states_at_300_K_per_cm3": 5.8e+19, "conduction_bottom_at": "zone-boundary point k = (1, 0, 0)", "distance_to_the_next_conduction_band_eV": 0.44, "hole_mass_mₑ": 2.8, "hole_masses_by_direction_mₑ": {"along b": 1.8, "at 9° from the normal to the bc plane": 2.5, "at 9° from c": 7.0}, "hole_density_of_states_mass_mₑ": 2.7, "effective_density_of_valence_states_at_300_K_per_cm3": 1.1e+20, "valence_top_at": "Γ", "distance_to_the_next_valence_band_eV": 1.18}, "ground_state": {"method": "r²SCAN", "program": "dft", "energy_above_hull_meV_per_atom": 78, "magnetic_order": "none"}, "run_times": {"this_property": ["r²SCAN single point with band energies (12 atoms, 48 k-points, bands at 82 k-points): 18 s on 4 vCPUs (Intel Xeon).", "r²SCAN single point with band energies, 4 runs (12 atoms, 48 k-points): from 10 s to 22 s (both of those: bands at 320 k-points) on 16 vCPUs, summing to 61 s.", "BoltzTraP2, band interpolation and Boltzmann transport (12 atoms, 2 bands, 603 irreducible k-points): 7 s on 4 vCPUs (AMD EPYC).", "Together these used 18 vCPU-minutes."]}}